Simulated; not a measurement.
{"formula": "Cd2Mn(PO4)2", "space_group": "P-1", "property": "refractive index and optical absorption", "method": {"name": "r²SCAN+U by independent particles, moved to HSE06's gap, without excitons, local fields, phonons or spin–orbit coupling", "program": "dft", "known_error": "We have no test on magnets, and in our tests on 54 other crystals with direct gaps over 1.2 eV, it missed the refractive index measured below the gap by 3% on average."}, "notes": ["In a magnet one shift for all transitions is crude, and those within an ion's own shell, which colour many such crystals, are missing.", "The onsets share the error of HSE06's gap. In our tests on eight chalcogenides of divalent manganese, HSE06 missed the measured gap by 0.3 eV on average, and was about 1 eV too narrow in the one oxide.", "The remaining notes are on the crystal's structure and ground state.", "In our tests on oxides of divalent Mn or Ni, the gap in r²SCAN with a U was mostly too narrow, by up to 1.8 eV.", "r²SCAN+U can choose the wrong magnetic order, or give one to a crystal that really has none."], "caution": "The crystal's structure or ground state is in some doubt; see the notes after the results.", "structure": {"cell": {"a": 5.187, "b": 5.237, "c": 6.881, "alpha": 79.62, "beta": 87.49, "gamma": 65.24}, "sites": [["Cd", "2i", 0.3, 0.2524, 0.301], ["Mn", "1a", 0, 0, 0], ["P", "2i", 0.3509, 0.3743, 0.7884], ["O", "2i", 0.156, 0.6944, 0.7291], ["O", "2i", 0.2459, 0.238, -0.0265], ["O", "2i", 0.3429, 0.6584, 0.1752], ["O", "2i", 0.3584, 0.2042, 0.6245]], "relaxed_in": "r²SCAN+U (U = 1.7 eV on Mn)", "starting_structure": "a calculated one from the Open Quantum Materials Database"}, "values": {"refractive_index_at_long_wavelengths": 1.72, "electronic_permittivity": 2.96, "refractive_index_at_589_nm": 1.74, "refractive_index_at_589_nm_by_polarisation": {"at 38° from c": 1.72, "at 18° from b": 1.74, "at 55° from c": 1.76}, "birefringence_at_long_wavelengths": 0.033, "birefringence_at_589_nm": 0.035, "abbe_number": 52, "onset_of_direct_absorption_at_1_per_μm_eV": 5.02, "onset_above_band_gap_eV": 1.68, "onset_of_direct_absorption_at_10_per_μm_eV": 6.44, "direct_absorption_at_589_nm_per_μm": 0, "efficiency_of_an_ideal_solar_cell_0.5_μm_thick_by_direct_absorption_percent": 0.1}, "ground_state": {"method": "r²SCAN+U", "program": "dft", "energy_above_hull_meV_per_atom": 21, "magnetic_order": "ferromagnetic", "kind_of_order_is_decided_in_this_method": false}, "notes_on_the_results": {"notes": ["Every transition is moved up by 1.10 eV, which makes the least direct gap 3.44 eV, as in HSE06. The band gap in HSE06 is 3.33 eV, and without phonons nothing is absorbed between the two.", "The transition across r²SCAN+U's least direct gap, at Γ, is forbidden or nearly so: its Kane energy 2|p|²/m is under 0.01 eV. The first transition at that point whose mean Kane energy is 1 eV or more lies 2.56 eV higher.", "Direct absorption that is under 1 per μm, but can still matter in a thick piece, begins at the least direct gap of 3.44 eV.", "Some polarisation reaches 1 per μm at 4.52 eV, and at 5.34 eV all of them do, a spread of 0.82 eV. The first polarisation lies at 46° from a and the last at 11° from c, 66° apart.", "Up to 10 eV, the mean ε₂, smoothed by 0.1 eV, has a peak of 1.9 at 8.0 eV.", "The remaining notes are on the crystal's structure and ground state.", "The crystal's relaxation moved far from the starting structure.", "The magnetic order is undecided, since the lowest states are too close to rank with confidence.", "The gap depends on the order: in r²SCAN+U and on the same k-points, another state, with opposed spins and no net moment, has a gap that is 0.07 eV wider."]}, "run_times": {"this_property": ["HSE06 single point with band energies (13 atoms, 48 k-points, bands at 5 k-points, spin-polarised): 61 s on 16 vCPUs (Intel Xeon).", "r²SCAN+U single point with independent-particle optics (13 atoms, 252 k-points, 102 bands, k·p interpolation between the k-points, spin-polarised): 3.7 min on 16 vCPUs (Intel Xeon).", "r²SCAN+U single point with independent-particle optics (13 atoms, 252 k-points, 1 k-point for the optics, 24 empty bands, spin-polarised): 22 s on 16 vCPUs (AMD EPYC).", "Together these used 81 vCPU-minutes."]}}